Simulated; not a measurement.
{"formula": "SrCr2O4", "space_group": "Pnma", "property": "effective masses", "method": {"name": "r²SCAN+U without spin–orbit coupling or phonons, as the bare bands' conductivity masses, averaged over each edge's carriers at 300 K", "program": "The DFT code and BoltzTraP2 26.3.1"}, "notes": ["A carrier's mass is the harmonic mean over directions.", "The distance to the next band is the least at one k-point, among the states within 0.1 eV of the edge.", "The moments are held in their order, which a real crystal may have lost at 300 K. Another order, even of nearly the same energy, can halve or double a heavy mass.", "These masses can depend strongly on the U, and with the same U two codes differed by a quarter in one of our tests. Real carriers in such a crystal may hop as small polarons, which are left out.", "Coordinates of k are in the reciprocal axes of the conventional cell.", "The remaining notes are on the crystal's structure and ground state.", "In our tests on oxides, the gap in r²SCAN with a U missed measured ones by 0.5 eV on average, and was about as often too wide as too narrow.", "r²SCAN+U can choose the wrong magnetic order, or give one to a crystal that really has none."], "caution": "Some of these results are doubtful; see the notes after them.", "values": {"electron_mass_mₑ": 2.3, "electron_masses_by_direction_mₑ": {"along b": 1.4, "along c": 2.1, "along a": 9.8}, "electron_density_of_states_mass_mₑ": 2.5, "effective_density_of_conduction_states_at_300_K_per_cm3": 9.9e+19, "conduction_bottom_at": "Γ", "distance_to_the_next_conduction_band_of_its_spin_eV": 0.16, "hole_mass_mₑ": 6.3, "hole_masses_by_direction_mₑ": {"along b": 3.1, "along a": 9.3, "along c": 20}, "hole_density_of_states_mass_mₑ": 6.2, "effective_density_of_valence_states_at_300_K_per_cm3": 3.8e+20, "valence_top_at": "zone-boundary point k = (0, 0, 0.5)", "distance_to_the_next_valence_band_of_its_spin_eV": 0.0}, "structure": {"cell": {"a": 9.347, "b": 3.039, "c": 10.815}, "sites": [["Sr", "4c", 0.242, 0.25, 0.1592], ["Cr", "4c", 0.0616, 0.25, 0.3901], ["Cr", "4c", 0.0805, 0.25, 0.8991], ["O", "4c", 0.0736, 0.25, 0.5728], ["O", "4c", 0.2977, 0.25, 0.85], ["O", "4c", 0.3885, 0.25, 0.519], ["O", "4c", 0.4751, 0.25, 0.2856]], "relaxed_in": "r²SCAN+U (U = 1 eV on Cr)", "starting_structure": "a guess, made by putting other elements into another crystal's structure, and relaxing or resizing it with learned potentials"}, "ground_state": {"method": "r²SCAN+U", "program": "dft", "energy_above_hull_meV_per_atom": 41, "magnetic_order": "antiferromagnetic"}, "notes_on_the_results": {"notes": ["The remaining notes are on the crystal's structure and ground state.", "The crystal lies 41 meV per atom above another structure of this formula, a measured one (COD 2002205) in space group Pmmn.", "In rougher runs, whose k-points may differ, another magnetic order lies only 2.6 meV per Cr above the one that is given, and has a gap in r²SCAN+U that is about 0.6 eV wider."], "on_the_method": {"known_error": "We have no test on magnets or on bands as narrow as its holes', whose masses depend strongly on the functional and the U, and whose real carriers often hop as small polarons."}}, "run_times": {"this_property": ["r²SCAN+U single point with band energies, 7 runs (28 atoms, 144 k-points, spin-polarised): from 50 s (bands at 12 k-points) to 2.7 min (bands at 320 k-points) on 16 vCPUs (Intel Xeon), summing to 13 min.", "BoltzTraP2, band interpolation and Boltzmann transport (28 atoms, 12 bands, 505 irreducible k-points): 25 s on 4 vCPUs (AMD EPYC).", "Together these used 3.5 vCPU-hours."]}}